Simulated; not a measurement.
{"formula": "V6Mo5Fe", "space_group": "Immm", "property": "electric field gradients and quadrupole couplings", "method": {"name": "r²SCAN", "program": "dft", "known_error": "In our tests on 74 crystals, none a known magnet or with a U, 83 quadrupole couplings lay typically 10% from the measured ones, but small ones can be far off, and in four salts with nearly degenerate d orbitals Fe's Mössbauer splittings were mostly 1.6 to 3 times too large."}, "notes": ["The gradients are for atoms at rest. Vzz is the tensor's principal value of largest size. A coupling is the size of eQVzz/h, for the isotope's tabulated quadrupole moment Q (Stone, IAEA, INDC(NDS)-0833, 2021). A site's number counts its element's sites in the structure's order.", "The gradients are those of the magnetic state, whose order, uneven filling of the orbitals or slight distortion can give a site a gradient or an asymmetry that the structure's symmetry forbids. Where it makes a site's atoms differ, the largest is given. An NQR line leaves out the hyperfine field of that order, which would split it.", "The remaining notes are on the crystal's structure and ground state.", "r²SCAN puts the magnetic metals Cr, Fe and Co too low in energy beside many of their compounds, so one that has been made can seem unstable, most of all where that element is among its competing phases.", "r²SCAN can give a metal moments that are too large, or that the real one lacks, and can choose the wrong order."], "caution": "Some of these results are doubtful; see the notes after them.", "values": {"sites": {"V1": {"Vzz_1e21_V_per_m2": 0.44, "asymmetry": 0.83, "Vzz_axis": "along a", "isotope": "51V", "quadrupole_coupling_size_MHz": 0.552, "highest_NQR_line_MHz": 0.11}, "V2": {"Vzz_1e21_V_per_m2": 0.46, "asymmetry": 0.37, "Vzz_axis": "along its bonds to Fe and Mo", "isotope": "51V", "quadrupole_coupling_size_MHz": 0.574, "highest_NQR_line_MHz": 0.121}, "Mo1": {"Vzz_1e21_V_per_m2": 6.03, "asymmetry": 0.19, "isotope": "95Mo", "quadrupole_coupling_size_MHz": 3.21, "highest_NQR_line_MHz": 0.956}, "Mo2": {"Vzz_1e21_V_per_m2": null}, "Mo3": {"Vzz_1e21_V_per_m2": -3.14, "asymmetry": 0.15, "isotope": "95Mo", "quadrupole_coupling_size_MHz": 1.67, "highest_NQR_line_MHz": 0.499}, "Fe": {"Vzz_1e21_V_per_m2": -0.32, "asymmetry": 0.95}}}, "structure": {"cell": {"a": 4.288, "b": 6.067, "c": 12.891}, "sites": [["V", "4g", 0, 0.2512, 0], ["V", "8l", 0, 0.25, 0.3341], ["Mo", "2b", 0, 0.5, 0.5], ["Mo", "4i", 0, 0, 0.1672], ["Mo", "4j", 0.5, 0, 0.337], ["Fe", "2c", 0.5, 0.5, 0]], "relaxed_in": "r²SCAN", "starting_structure": "a calculated one from the Alexandria database"}, "ground_state": {"method": "r²SCAN", "program": "dft", "energy_above_hull_meV_per_atom": 25, "magnetic_order": "ferrimagnetic"}, "notes_on_the_results": {"notes": ["In 10²¹ V/m², Vzz comes out as −0.33 (asymmetry 0.81) at Mo2. That isn't given as a value, since it changes much with the k-points.", "At V2, a coarser mesh of k-points changes the gradient by 7%.", "By Löwdin's projections, V1's d orbitals hold 3.92 electrons, and dxy + dx²−y² − (dxz + dyz)/2 − dz² is +0.08, with z along the axis of Vzz; V2's d orbitals hold 3.92 electrons, and dxy + dx²−y² − (dxz + dyz)/2 − dz² is +0.07, with z along the axis of Vzz. These counts move charge from anions to cations, so they compare only between sites with like neighbours, and to about 0.03 electron. A positive imbalance makes Vzz more positive, but uneven p orbitals, which aren't counted, often outweigh it.", "At Mo1, Mo3 and Fe, a coarser mesh of k-points may change the gradient by up to a quarter, or by 0.04 × 10²¹ V/m² where it is small.", "Where the asymmetry is near 1, Vzz's sign and axis say little."]}, "run_times": {"this_property": ["r²SCAN single point with electric field gradients, 2 runs (12 atoms, spin-polarised): 40 s (540 k-points) and 78 s (1,125 k-points) on 16 vCPUs (AMD EPYC).", "r²SCAN single point (12 atoms, 540 k-points, spin-polarised): 54 s on 16 vCPUs (AMD EPYC).", "Together these used 46 vCPU-minutes."]}}